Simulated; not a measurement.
{"formula": "CeAcBeN3", "space_group": "P2_1/m", "property": "band gap", "method": {"name": "HSE06, without phonons or spin–orbit coupling, but for the values that name the coupling", "program": "dft", "known_error": "In our three tests on gaps that end in an empty f level, HSE06 without spin–orbit coupling lay 0 to 1.1 eV above the measured optical gap."}, "notes": ["The change that spin–orbit coupling makes to the gap is from HSE06 made self-consistent with it.", "Coordinates of k are in the reciprocal axes of the conventional cell."], "values": {"band_gap_eV": 1.56, "gap_type": "indirect", "valence_top_at": "zone-boundary point k = (0, 0, 0.5)", "conduction_bottom_at": "Γ", "least_direct_gap_eV": 1.72, "least_direct_gap_at": "Γ", "band_gap_with_spin_orbit_eV": 1.55, "least_direct_gap_with_spin_orbit_eV": 1.71}, "structure": {"cell": {"a": 7.15, "b": 3.502, "c": 7.527, "beta": 102.16}, "sites": [["Ce", "2e", 0.1831, 0.25, 0.1585], ["Be", "2e", 0.604, 0.25, 0.5692], ["Ac", "2e", 0.2232, 0.25, 0.6798], ["N", "2e", 0.4857, 0.25, 0.3515], ["N", "2e", 0.8455, 0.25, 0.625], ["N", "2e", 0.8494, 0.25, 0.0697]], "relaxed_in": "r²SCAN", "starting_structure": "a calculated one from the Alexandria database"}, "ground_state": {"method": "r²SCAN", "program": "dft", "energy_above_hull_meV_per_atom": 0, "band_gap_eV": 1.12, "band_gap_with_spin_orbit_eV": 1.1, "magnetic_order": "none"}, "run_times": {"this_property": ["HSE06 single point with band energies, 2 runs (12 atoms): 64 s (30 k-points, bands at 1 k-point) and 8.1 min (80 k-points, bands at 4 k-points) on 16 vCPUs (Intel Xeon).", "HSE06+SOC single point with band energies (12 atoms, 30 k-points, bands at 1 k-point): 3.5 min on 32 vCPUs (AMD EPYC).", "Together these used 4.3 vCPU-hours."]}}